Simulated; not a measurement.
{"formula": "LiHoW2O8", "space_group": "P2/c", "property": "refractive index and optical absorption", "method": {"name": "r²SCAN by independent particles, moved to HSE06's gap, without excitons, local fields, phonons or spin–orbit coupling", "program": "our DFT code"}, "notes": ["If p, d or f levels of W form a band edge, spin–orbit coupling mixes them, which can brighten a weak or forbidden transition, though not one that parity forbids, and can shrink the spread between polarisations. The 4f electrons of Ho are held in the core, so every transition from or to them is missing, and the real crystal can absorb light below these onsets.", "The onsets share the error of HSE06's gap. In our tests on 35 oxides of early transition metals to which it gave over 4 eV, HSE06's gap was always wider than the measured one, mostly an edge of absorption, by 1.0 eV on average.", "Coordinates of k are in the reciprocal axes of the conventional cell.", "The remaining notes are on the crystal's structure and ground state.", "Ho is calculated as trivalent, with its 4f electrons held in the core, so their moment and levels are left out. Its PAW file is pslibrary's, regenerated with an added f projector that was set by agreement with VASP.", "The gap in r²SCAN is usually too narrow, but the 4f levels that are left out, above all Pr's and Tb's, can really lie inside a wide gap, and make the real one narrower still.", "The ground state's values with spin–orbit coupling are our DFT code's without it, plus the changes that VASP finds in r²SCAN, since our DFT code can't add it with our PAW files that hold 4f electrons in the core."], "values": {"refractive_index_at_long_wavelengths": 2.08, "electronic_permittivity": 4.33, "refractive_index_at_589_nm": 2.13, "refractive_index_at_589_nm_by_polarisation": {"along b": 2.08, "nearly perpendicular to the bc plane": 2.11, "at 9° from c": 2.19}, "birefringence_at_long_wavelengths": 0.098, "birefringence_at_589_nm": 0.106, "abbe_number": 31, "onset_of_direct_absorption_at_1_per_μm_eV": 5.27, "onset_above_band_gap_eV": 0.17, "onset_of_direct_absorption_at_10_per_μm_eV": 5.35, "direct_absorption_at_589_nm_per_μm": 0, "efficiency_of_an_ideal_solar_cell_0.5_μm_thick_by_direct_absorption_percent": 0.0}, "structure": {"cell": {"a": 4.976, "b": 5.842, "c": 10.849, "beta": 113.82}, "sites": [["Li", "2e", 0, 0.2615, 0.25], ["Ho", "2f", 0.5, 0.6925, 0.25], ["W", "4g", 0.2658, 0.1813, 0.0176], ["O", "4g", 0.1483, 0.1085, 0.5955], ["O", "4g", 0.2268, 0.373, 0.1364], ["O", "4g", 0.2867, 0.3692, 0.8919], ["O", "4g", 0.3527, 0.0864, 0.3863]], "relaxed_in": "r²SCAN", "starting_structure": "a calculated one from the Materials Project"}, "ground_state": {"method": "r²SCAN", "program": "our DFT code", "energy_above_hull_meV_per_atom": 0, "magnetic_order_without_4f_moments": "none"}, "notes_on_the_results": {"notes": ["Every transition is moved up by 1.06 eV, which makes the least direct gap 5.23 eV, as in HSE06. The band gap in HSE06 is 5.10 eV, and without phonons nothing is absorbed between the two.", "The transition across r²SCAN's least direct gap, at the zone-boundary point k = (0, 0.5, 0), is forbidden or nearly so: its Kane energy 2|p|²/m is under 0.01 eV. The first transition at that point whose mean Kane energy is 1 eV or more lies 0.11 eV higher.", "Some polarisation reaches 1 per μm at 5.25 eV, and at 5.35 eV all of them do, a spread of 0.10 eV. The first polarisation lies along b and the last at 10° from c, 90° apart.", "Up to 12 eV, the mean ε₂, smoothed, has peaks of 7.5 at 6.7 eV and 5.0 at 10.5 eV."], "on_the_method": {"known_error": "We have no test with 4f electrons held in the core, and in our tests on 54 other crystals with direct gaps over 1.2 eV, it missed the refractive index measured below the gap by 3% on average."}}, "run_times": {"this_property": ["Our DFT code, HSE06 single point with band energies (24 atoms, 24 k-points, bands at 4 k-points): 2.2 min on 16 vCPUs (Intel Xeon).", "Our DFT code, r²SCAN single point with independent-particle optics, 2 runs (24 atoms, 75 k-points): 42 s (1 k-point for the optics, 70 empty bands) and 11 min (96 empty bands) on 4 vCPUs (AMD EPYC).", "Together these used 80 vCPU-minutes."]}}